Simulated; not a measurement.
{"formula": "Co5Cr3O16", "space_group": "Cm", "property": "magnetic ground state among collinear orders", "method": {"name": "r²SCAN+U (U = 2.3 eV on Co and 1 eV on Cr)", "program": "dft", "known_error": "On oxides and halides with a U in our tests, it told rightly whether a magnet has a net moment or is an antiferromagnet in 158 of 184, missed measured ordered moments by 0.3 μB on average, and gave an order to 10 of 11 that really have none. Its competing phases and elements may have used any of our builds. Put on one zero, their energies agreed within 0.13 meV per atom in nine of ten, but about one magnetic run in fifty ended in another state."}, "notes": ["The moments are spins alone, and a site's is that within a sphere whose radius is about 0.4 of its atom's shortest bond.", "A label such as Co1 counts that element's sites, in the structure's order.", "The polarisation is averaged over about 0.1 eV."], "caution": "Some of these results are doubtful; see the notes after them.", "values": {"magnetic_order": "ferrimagnetic", "kind_of_order_is_decided_in_this_method": false, "net_moment_μB_per_formula_unit": 3.0, "magnetisation_T": 0.15, "site_moments_μB": {"Co1": 1.31, "Co2": -0.12, "Co3": -0.06, "Co4": -0.65, "Cr1": 1.32, "Cr2": 1.51, "O1": -0.1, "O2": -0.14, "O3": -0.07, "O5": -0.13, "O6": -0.05, "O7": -0.03, "O8": -0.28, "O9": -0.1, "O10": -0.16, "O11": -0.21, "O12": -0.15}, "spin_polarisation_at_fermi_level_percent": 100, "whole_band_gap_of_the_insulating_spin_eV": 1.79, "list_of_orders": [{"order": "parallel spins (1.0 to 1.3 μB on only 3/5 of the Co)", "energy_meV_per_magnetic_atom": 0}, {"order": "spins opposed in all of the Co4–Cr1 pairs at 2.77 Å, half of the Co1–Cr2 pairs at 2.80 Å and all of the Co4–Cr2 pairs at 4.52 Å", "energy_meV_per_magnetic_atom": 14.6}, {"order": "spins opposed in all of the Co4–Cr1 pairs at 2.77 Å, half of the Co1–Cr2 pairs at 2.80 Å and none of the Co4–Cr2 pairs at 4.52 Å", "energy_meV_per_magnetic_atom": 15.1}]}, "structure": {"cell": {"a": 9.675, "b": 5.641, "c": 8.549, "beta": 90.34}, "sites": [["Co", "2a", 0, 0, 0], ["Co", "2a", 0.1613, 0, 0.271], ["Co", "2a", 0.4938, 0, 0.7688], ["Co", "4b", 0.4148, 0.2478, 0.4948], ["Cr", "2a", 0.6669, 0, 0.4946], ["Cr", "4b", 0.2494, 0.2525, 0.9918], ["O", "2a", 0.161, 0, 0.8832], ["O", "2a", 0.3028, 0, 0.1273], ["O", "2a", 0.3514, 0, 0.6196], ["O", "2a", 0.4985, 0, 0.3843], ["O", "2a", 0.655, 0, 0.8953], ["O", "2a", 0.8325, 0, 0.1088], ["O", "2a", 0.8305, 0, 0.6049], ["O", "2a", 0.9948, 0, 0.3931], ["O", "4b", 0.0676, 0.2859, 0.6268], ["O", "4b", 0.0897, 0.2188, 0.1293], ["O", "4b", 0.2441, 0.2476, 0.3926], ["O", "4b", 0.4088, 0.2453, 0.8889]], "relaxed_in": "r²SCAN+U (U = 2.3 eV on Co and 1 eV on Cr)", "starting_structure": "a calculated one from the Materials Project"}, "ground_state": {"method": "r²SCAN+U", "program": "dft", "energy_above_hull_meV_per_atom": 218}, "notes_on_the_results": {"notes": ["By their coarse meshes of k-points, the list's energies can be several meV off.", "The magnetic order is undecided, since the runs disagree on how the lowest states rank. One of them has opposed spins and no net moment, and the values are for another. Spins are opposed in all of the Co4–Cr1 pairs at 2.79 Å and in none of the Cr2–Cr2 pairs at 2.79 Å.", "This is the lowest state found from 54 collinear starts. The list's distances and energies, per magnetic atom, are from rougher runs with fewer k-points, on the structure relaxed from parallel spins. The order that ends lowest has all of Co4–Cr1 at 2.77 Å and none of Co1–Cr2 at 2.80 Å opposed. With the two compared states relaxed and with the full k-points, this state lies 8.1 meV per magnetic atom below parallel spins. The list leaves out further states, from +48 up. The atoms that count as magnetic here are 3/5 of the Co and all of the Cr.", "The electrons with a U may settle in several states, and this is the lowest that a search found in this cell. A run that starts from free atoms' orbitals, with high parallel spins, ends instead in another metallic state with moments of 2.5 μB. That lies 97 meV per atom above the lowest state that a search of the orbitals finds, with both on a starting guess that a learned potential had relaxed and DFT hadn't.", "It is a half-metal, with its gap in the minority spin.", "The crystal comes out as a metal with its U, which suits insulators: a U favours moments, and an order of charges or orbitals that would open a gap can be missed."]}}